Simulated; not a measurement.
{"formula": "NbIr6Al5", "space_group": "Immm", "property": "Mössbauer parameters", "of": {"nucleus": "193Ir"}, "method": {"name": "r²SCAN", "program": "dft", "known_error": "These runs use's own PAW data, which differ from the ground state's."}, "notes": ["Spin–orbit coupling is left out, which can move the gradients at and beside Ir. In our tests it moved some heavy elements' by next to nothing, and Bi's in Bi₂Se₃ by over half.", "Where the asymmetry is near 1, the signs and Vzz's axis say little."], "structure": {"cell": {"a": 4.128, "b": 6.603, "c": 12.385}, "sites": [["Nb", "2a", 0, 0, 0], ["Ir", "4h", 0, 0.239, 0.5], ["Ir", "8l", 0, 0.2545, 0.1674], ["Al", "2d", 0.5, 0, 0.5], ["Al", "4i", 0, 0, 0.3317], ["Al", "4j", 0.5, 0, 0.1677]], "relaxed_in": "r²SCAN", "starting_structure": "a calculated one from the Alexandria database"}, "values": {"sites": {"Ir1": {"isomer_shift_mm_per_s": 0.08, "quadrupole_splitting_mm_per_s": 1.72, "Vzz_1e21_V_per_m2": 9.73, "asymmetry": 0.97}, "Ir2": {"isomer_shift_mm_per_s": -0.11, "quadrupole_splitting_mm_per_s": 2.45, "Vzz_1e21_V_per_m2": 15.8, "asymmetry": 0.17, "Vzz_axis": "at 47° to its shortest bond (to Al)"}}, "mean_isomer_shift_mm_per_s": -0.05}, "ground_state": {"method": "r²SCAN", "program": "dft", "energy_above_hull_meV_per_atom": 93, "magnetic_order": "none"}, "notes_on_the_results": {"notes": ["The parameters are for atoms at rest. Velocities are for the γ ray of 73 keV. The splitting has the sign of eQVzz, for the ground level's tabulated quadrupole moment Q of +751 mb (Stone, IAEA, INDC(NDS)-0833, 2021). A site's number counts its element's sites in the structure's order.", "At Ir1 the asymmetry is so near 1 that the quadrupole splitting and Vzz have no sign.", "By Löwdin's projections in the DFT code, Ir1's d orbitals hold 8.10 electrons, and dxy + dx²−y² − (dxz + dyz)/2 − dz² is +0.07, with z along the axis of Vzz; Ir2's d orbitals hold 8.15 electrons, and dxy + dx²−y² − (dxz + dyz)/2 − dz² is −0.08, with z along the axis of Vzz. These counts move charge from anions to cations, so they compare only between sites with like neighbours, and to about 0.03 electron. A positive imbalance makes Vzz more positive, but uneven p orbitals, which aren't counted, often outweigh it.", "The isomer shift is against Ir metal, from the density at the nucleus by a straight line that is fitted to the measured shifts of 7 sites. So few sites make the known error itself unsure, and five of them are complex ions, which we calculated in salts of our own choice."]}, "run_times": {"this_property": ["r²SCAN single point with electric field gradients (12 atoms, 1,080 k-points): 36 s on 4 vCPUs (Intel Xeon).", "r²SCAN single point with electric field gradients on a coarser k-mesh as a check (12 atoms, 480 k-points): 46 s on 4 vCPUs (Intel Xeon).", "r²SCAN single point (12 atoms, 480 k-points): 37 s on 4 vCPUs (Intel Xeon).", "Together these used 7.9 vCPU-minutes."]}}